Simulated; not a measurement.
{"formula": "Bi4Ti3O12", "space_group": "Aea2", "property": "orbital make-up of the electronic states", "method": {"name": "r²SCAN, with Löwdin's projections of the states", "program": "our DFT code", "known_error": "In our tests on 61 crystals, our DFT code and VASP agreed within 0.05 eV on a centre and 1 point on a share nine times in ten, but another choice of orbitals often changes a share by 10 to 60% of itself, and typically moves a centre by 0.1 eV, or by 0.3 for an early metal's d and 0.7 for a metal's p."}, "notes": ["Our DFT code projects the states on free atoms' orbitals, made orthogonal by Löwdin's method, and our own script averages over energy, so counts and shares are approximate.", "A shell's centre is the mean energy of the middle 80% of its filled states, over all its element's atoms, and its marks are the means around their 10% and 90% points. Its count includes its share of the bonds, so a formally empty shell has one too.", "What a shell has below the lowest energy that is counted, as in the 2s bands of N, O and F, is left out, so its count can be short.", "Energies are from the valence-band top, and states are counted down to −12 eV, or −17 for Bi 6s. A shell may have gaps between its marks, so its centre is a mean and needn't be a level. Weight in a distant band can pull a mark far out, and the centre too.", "The shares of the highest filled and the lowest empty state are means over any states that are degenerate with them. Those within 0.3 eV can differ, since a flatter band nearby can outweigh that state.", "The rest of the states lies in shells that aren't named, such as most elements' outer s, or in no orbital, as between the atoms. Most metals' empty p shells aren't projected on, so their neighbours' counts and shares take in part of that weight.", "These states are calculated without spin–orbit coupling, which would split Bi 6p.", "The remaining notes are on the crystal's structure and ground state.", "A crystal with this formula and space group has been made, but this one began from another, predicted structure, and needn't have the same arrangement of atoms.", "With spin–orbit coupling a gap in r²SCAN is usually too narrow, so it needn't be nearer the real one than the gap without."], "caution": "The crystal's structure or ground state is in some doubt; see the notes after the results.", "values": {"filled_shells": {"Bi 6s": {"electrons_per_atom": 1.8, "centre_eV": -8.2, "lower_mark_eV": -9.8, "upper_mark_eV": -1.3}, "Bi 6p": {"electrons_per_atom": 1.3, "centre_eV": -3.56, "lower_mark_eV": -5.0, "upper_mark_eV": -1.3}, "Ti 3d": {"electrons_per_atom": 2.0, "centre_eV": -3.19, "lower_mark_eV": -4.8, "upper_mark_eV": -1.4}, "O 2p": {"electrons_per_atom": 4.9, "centre_eV": -2.47, "lower_mark_eV": -4.7, "upper_mark_eV": -0.8}}, "shares_within_0.3_eV_of_the_valence_band_top_percent": {"O 2p": 96, "Bi 6s": 1, "Bi 6p": 1, "Ti 3d": 1, "the rest": 1}, "shares_within_0.3_eV_of_the_conduction_band_bottom_percent": {"Ti 3d": 86, "O 2p": 7, "Bi 6p": 4, "the rest": 2}, "shares_of_the_highest_filled_state_percent": {"O 2p": 96, "Ti 3d": 1, "Bi 6p": 1, "Bi 6s": 1, "the rest": 1}, "shares_of_the_lowest_empty_state_percent": {"Ti 3d": 93, "O 2p": 6, "Bi 6p": 1, "the rest": 1}}, "structure": {"cell": {"a": 33.125, "b": 5.444, "c": 5.53}, "sites": [["Bi", "8b", 0.0666, 0.0441, 0], ["Bi", "8b", 0.2118, 0.5064, 0.4657], ["Ti", "4a", 0, 0, 0.5583], ["Ti", "8b", 0.1281, 0.0224, 0.5563], ["O", "8b", 0.0044, 0.2405, 0.8503], ["O", "8b", 0.0589, 0.4882, 0.1072], ["O", "8b", 0.1158, 0.2561, 0.8342], ["O", "8b", 0.1177, 0.2716, 0.3359], ["O", "8b", 0.1814, 0.018, 0.5745], ["O", "8b", 0.2499, 0.2591, 0.259]], "relaxed_in": "r²SCAN", "starting_structure": "a calculated one from the Alexandria database"}, "ground_state": {"method": "r²SCAN", "program": "our DFT code", "energy_above_hull_meV_per_atom": 14, "magnetic_order": "none"}, "notes_on_the_results": {"notes": ["The remaining notes are on the crystal's structure and ground state.", "The crystal lies 14 meV per atom above another structure of this formula, one from the Materials Project in space group Pc.", "The ground state's band edges weren't searched for again with spin–orbit coupling, so its gap with that may be too wide.", "Without spin–orbit coupling, a wide gap in r²SCAN of an oxide of Bi is typically within about 10% of the measured edge of absorption."]}, "run_times": {"this_property": ["Our DFT code, r²SCAN single point with density of states (38 atoms, 147 k-points, 588-point k-mesh for the density of states): 4.0 min on 16 vCPUs (AMD EPYC)."]}}